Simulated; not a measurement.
{"formula": "BaTi5O11", "space_group": "P2_1/c", "property": "electric field gradients and quadrupole couplings", "method": {"name": "r²SCAN", "program": "dft", "known_error": "In our tests on 74 crystals, 83 quadrupole couplings of various elements lay typically 10% from the measured ones, and within 25% four times in five, though small ones can be far off."}, "notes": ["The gradients are for atoms at rest. Vzz is the tensor's principal value of largest size. A coupling is the size of eQVzz/h, for the isotope's tabulated quadrupole moment Q (Stone, IAEA, INDC(NDS)-0833, 2021). A site's number counts its element's sites in the structure's order.", "The remaining notes are on the crystal's structure and ground state.", "In a wide-gap oxide of Ti, V, Nb, Ta, Mo or W, the gap in r²SCAN is typically 0 to 15% below the measured edge of absorption, by our tests."], "caution": "Some of these results are doubtful; see the notes after them.", "structure": {"cell": {"a": 7.545, "b": 14.091, "c": 9.939, "beta": 130.28}, "sites": [["Ba", "4e", 0.0344, 0.0823, 0.2346], ["Ti", "4e", 0.0239, 0.661, 0.6559], ["Ti", "4e", 0.2395, 0.1758, 0.6894], ["Ti", "4e", 0.295, 0.6611, 0.0512], ["Ti", "4e", 0.4764, 0.5095, 0.7314], ["Ti", "4e", 0.4906, 0.1743, 0.07], ["O", "4e", 0.0195, 0.6037, 0.84], ["O", "4e", 0.0123, 0.7477, 0.0063], ["O", "4e", 0.2114, 0.5716, 0.6713], ["O", "4e", 0.2346, 0.2394, 0.8709], ["O", "4e", 0.2474, 0.0871, 0.0254], ["O", "4e", 0.2666, 0.7412, 0.8749], ["O", "4e", 0.2809, 0.0833, 0.5835], ["O", "4e", 0.2991, 0.5909, 0.2281], ["O", "4e", 0.4799, 0.2412, 0.2428], ["O", "4e", 0.4988, 0.0979, 0.9119], ["O", "4e", 0.5063, 0.5745, 0.1065]], "relaxed_in": "r²SCAN", "starting_structure": "a measured one from the Crystallography Open Database"}, "values": {"sites": {"Ba": {"Vzz_1e21_V_per_m2": 3.86, "asymmetry": 0.43, "isotope": "137Ba", "quadrupole_coupling_size_MHz": 22.0, "highest_NQR_line_MHz": 11.3}, "Ti1": {"Vzz_1e21_V_per_m2": 2.13, "asymmetry": 0.87, "Vzz_axis": "at 75° to its shortest bond (to O)", "isotope": "49Ti", "quadrupole_coupling_size_MHz": 12.7, "highest_NQR_line_MHz": 2.5}, "Ti2": {"Vzz_1e21_V_per_m2": -3.45, "asymmetry": 0.54, "Vzz_axis": "at 16° to its shortest bond (to O)", "isotope": "49Ti", "quadrupole_coupling_size_MHz": 20.6, "highest_NQR_line_MHz": 4.29}, "Ti3": {"Vzz_1e21_V_per_m2": -3.77, "asymmetry": 0.93, "Vzz_axis": "at 63° to its shortest bond (to O)", "isotope": "49Ti", "quadrupole_coupling_size_MHz": 22.5, "highest_NQR_line_MHz": 4.38}, "Ti4": {"Vzz_1e21_V_per_m2": 2.25, "asymmetry": 0.21, "Vzz_axis": "at 47° to its shortest bond (to O)", "isotope": "49Ti", "quadrupole_coupling_size_MHz": 13.4, "highest_NQR_line_MHz": 2.87}, "Ti5": {"Vzz_1e21_V_per_m2": -3.0, "asymmetry": 0.4, "Vzz_axis": "towards a neighbouring O", "isotope": "49Ti", "quadrupole_coupling_size_MHz": 17.9, "highest_NQR_line_MHz": 3.78}, "O1": {"Vzz_1e21_V_per_m2": 1.43, "asymmetry": 0.6, "isotope": "17O", "quadrupole_coupling_size_MHz": 0.885, "highest_NQR_line_MHz": 0.25}, "O2": {"Vzz_1e21_V_per_m2": -1.45, "asymmetry": 0.99, "isotope": "17O", "quadrupole_coupling_size_MHz": 0.898, "highest_NQR_line_MHz": 0.238}, "O3": {"Vzz_1e21_V_per_m2": -1.62, "asymmetry": 0.77, "isotope": "17O", "quadrupole_coupling_size_MHz": 1.0, "highest_NQR_line_MHz": 0.275}, "O4": {"Vzz_1e21_V_per_m2": -1.65, "asymmetry": 0.92, "isotope": "17O", "quadrupole_coupling_size_MHz": 1.02, "highest_NQR_line_MHz": 0.273}, "O5": {"Vzz_1e21_V_per_m2": 2.3, "asymmetry": 0.48, "isotope": "17O", "quadrupole_coupling_size_MHz": 1.42, "highest_NQR_line_MHz": 0.41}, "O6": {"Vzz_1e21_V_per_m2": -1.55, "asymmetry": 0.73, "isotope": "17O", "quadrupole_coupling_size_MHz": 0.957, "highest_NQR_line_MHz": 0.265}, "O7": {"Vzz_1e21_V_per_m2": 1.01, "asymmetry": 0.73, "isotope": "17O", "quadrupole_coupling_size_MHz": 0.623, "highest_NQR_line_MHz": 0.172}, "O8": {"Vzz_1e21_V_per_m2": -1.01, "asymmetry": 0.86, "isotope": "17O", "quadrupole_coupling_size_MHz": 0.625, "highest_NQR_line_MHz": 0.169}, "O9": {"Vzz_1e21_V_per_m2": -3.32, "asymmetry": 0.46, "isotope": "17O", "quadrupole_coupling_size_MHz": 2.05, "highest_NQR_line_MHz": 0.593}, "O10": {"Vzz_1e21_V_per_m2": -2.59, "asymmetry": 0.1, "isotope": "17O", "quadrupole_coupling_size_MHz": 1.61, "highest_NQR_line_MHz": 0.481}, "O11": {"Vzz_1e21_V_per_m2": -1.12, "asymmetry": 0.91, "isotope": "17O", "quadrupole_coupling_size_MHz": 0.693, "highest_NQR_line_MHz": 0.186}}}, "ground_state": {"method": "r²SCAN", "program": "dft", "energy_above_hull_meV_per_atom": 1, "magnetic_order": "none"}, "notes_on_the_results": {"notes": ["Where the asymmetry is near 1, Vzz's sign and axis say little."]}, "run_times": {"this_property": ["r²SCAN single point with electric field gradients (68 atoms, 48 k-points): 37 s on 16 vCPUs (AMD EPYC)."]}}